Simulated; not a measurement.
{"formula": "MoPt3", "space_group": "P4/mmm", "property": "relaxed structure and formation energy", "method": {"name": "r²SCAN", "program": "our DFT code", "known_error": "On alloys and other crystals with few anions or none in our tests, it missed measured formation enthalpies by 0.05 eV per atom and volumes by 1.5% on average. Its competing phases and elements may have used any of our builds. Put on one zero, their energies agreed within 0.13 meV per atom in nine of ten, but about one magnetic run in fifty ended in another state."}, "notes": ["A learned potential took the relaxation's first steps, and DFT finished it. No distortion of lower symmetry was looked for, except any that an order of spins or orbitals brings, so the crystal may be unstable against one.", "The values with spin–orbit coupling rest on a further run, with no atom moved. All the others leave it out. In our tests on six compounds, our DFT code and VASP differed by 0.01 eV per atom on average in the coupling's effect on the formation energy.", "The hull is built from a list of measured and predicted phases of these elements, in the same method. Most of those were relaxed by a learned potential and then loosely by DFT, which in a few left the potential's cell as it was.", "In our tests the cohesive energies of 22 transition metals missed by 0.4 eV per atom on average, and a compound carries its elements' errors in proportion.", "The states at the Fermi level are averaged over about 0.1 eV.", "A label such as Pt1 counts that element's sites, in the structure's order.", "The formation energy is relative to bcc Mo and fcc Pt."], "structure": {"cell": {"a": 2.751, "c": 8.04}, "sites": [["Mo", "1a", 0, 0, 0], ["Pt", "1b", 0, 0, 0.5], ["Pt", "2h", 0.5, 0.5, 0.2395]], "relaxed_in": "r²SCAN", "before_relaxation": {"source": "a calculated one from the Alexandria database", "space_group": "P4/mmm", "cell": {"a": 2.768, "c": 8.118}, "sites": [["Mo", "1a", 0, 0, 0], ["Pt", "1b", 0, 0, 0.5], ["Pt", "2h", 0.5, 0.5, 0.2395]]}}, "values": {"formation_energy_eV_per_atom": -0.276, "energy_above_hull_meV_per_atom": 44, "cohesive_energy_eV_per_atom": 5.94, "band_gap_eV": 0.0, "states_at_fermi_level_per_eV_per_atom": 0.73, "unenhanced_sommerfeld_coefficient_mJ_per_K2_per_mol_of_atoms": 1.72, "density_g_per_cm3": 18.59, "volume_Å3_per_atom": 15.21, "magnetic_order": "none", "formation_energy_with_spin_orbit_eV_per_atom": -0.26, "band_gap_with_spin_orbit_eV": 0.0, "states_at_fermi_level_with_spin_orbit_per_eV_per_atom": 0.75, "dimensions_of_bonding": 3, "is_polar": false, "nearest_neighbours_Å": {"Mo–Pt": 2.74, "Pt–Pt": 2.75}, "neighbours": {"Mo": "8 Pt at 2.74 Å and 4 Mo at 2.75 Å [cuboctahedron]", "Pt1": "12 Pt (4 at 2.75 and 8 at 2.86 Å) [cuboctahedron]", "Pt2": "4 Mo at 2.74 Å and 8 Pt (4 at 2.75 and 4 at 2.86 Å) [cuboctahedron]"}, "lowest_mixture_of_other_formulas": [{"formula": "MoPt4", "space_group": "I4/m", "share_of_atoms": 0.625, "formation_energy_eV_per_atom": -0.279, "structure_is_by_analogy": true}, {"formula": "MoPt2", "space_group": "Immm", "share_of_atoms": 0.375, "formation_energy_eV_per_atom": -0.387, "structure_is_from": "the Materials Project"}], "energy_above_that_mixture_meV_per_atom": 44}, "notes_on_the_results": {"notes": ["Another structure of this formula, one built by analogy with a form of MoNi₃, in space group Pmmn, lies 26 meV per atom below the crystal. That structure has a formation energy of −0.301 eV per atom and 15.2 Å³ per atom, and is listed with 8 atoms in its primitive cell. On its own mesh of k-points, that structure's gap is zero in r²SCAN.", "No lower state came from starting with parallel or opposed spins. The first, coarse run had moments, which died in the relaxation."]}, "run_times": {"relaxation_and_ground_state": ["The learned potential PET-MAD, first guess at the structure, which DFT may not use (4 atoms): 21 s on 4 vCPUs (AMD EPYC).", "Our DFT code, r²SCAN single point, 12 runs: from 5 s (4 atoms, 486 k-points, light settings) to 28 s (8 atoms, 294 k-points, spin-polarised, light settings) on 4 vCPUs (Intel Xeon), summing to 2.3 min.", "Our DFT code, r²SCAN relaxation, 2 runs (4 atoms, 588 k-points, spin-polarised, 5 steps): 16 to 19 s each on 4 vCPUs (Intel Xeon).", "Our DFT code, r²SCAN relaxation (4 atoms, 3,468 k-points, 5 steps): 10 s on 16 vCPUs (AMD EPYC).", "Our DFT code, r²SCAN single point with band energies (4 atoms, 726 k-points, bands at 328 k-points): 19 s on 4 vCPUs (Intel Xeon).", "Our DFT code, r²SCAN single point with density of states (4 atoms, 2,250 k-points): 12 s on 4 vCPUs (Intel Xeon).", "Our DFT code, r²SCAN+SOC single point with density of states (4 atoms, 2,250 k-points): 21 s on 16 vCPUs (Intel Xeon).", "Together these used 23 vCPU-minutes."]}}